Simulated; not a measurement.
{"step": "CHC(O)O* → CO2* + CH*", "face": "Ir(111)", "about": "Part of a network of reactions for the thermal atomic layer deposition of Ir on itself. The slab was cut from the crystal at rev-vdW-DF2's lattice (a = 3.859 Å), and is 11.1 Å thick, with its lowest 67% of atoms held. In rev-vdW-DF2's tests of this slab with Cl, CO and an adatom, a finer k-mesh than the energies' moved an energy of adsorption by up to 0.02 eV (1.0%), a wider cell (where the site was the same) by 0.05 eV (2.3%), and more held layers by 0.06 eV (2.9%), where the percentages are of those energies' mean size.", "method": "Plane-wave PAW DFT in our DFT code. rev-vdW-DF2 made the structures and vibrations, from starts that learned potentials proposed, and r²SCAN+rVV10, optB88-vdW and RPBE are single points on those structures. optB88-vdW is close kin to rev-vdW-DF2, so their agreement shows little, and RPBE has no dispersion, so it binds large fragments too weakly. A star marks what is adsorbed. Each fragment is alone in its cell on a clean face, where a film that grows is crowded and rough. Energies are electronic, with no zero-point energy unless they say so. The slab is Ir96, with its lowest 64 atoms held, in a cell of 1.03 nm² by 27.5 Å, with a dipole correction. Its k-mesh is 2×2 shifted for structures and 3×3 shifted for energies, which are extrapolated from a Gaussian smearing of 0.2 eV. Each energy had a search for lower electronic states. rev-vdW-DF2's also tested for a magnet, and the other methods have spin only where it found one. Wavenumbers are with the slab held still, so by the reduced mass the stretch of a bond to one of its atoms is too low, by up to about half where that atom is much the lighter. Reactants and products are each at their lowest found, and apart, from runs that aren't among those timed here. Atoms count as bonded within 1.22 times the sum of their covalent radii plus 0.1 Å, and hollows of different stacking aren't told apart.", "search": "The learned potential PET-MAD began 18 scans and 40 guesses with the bonds half made, and refined the lowest, which it also tried at 24 other places. Another learned potential climbed from 32 copies of the lowest tops. DFT tried 4 of the lowest paths, and a lower one may exist. Moves between sites and conformers are taken to be faster than the step. One calculator jumped between all these structures, which is the likely cause of any warning on its trajectory's energy.", "known_errors": ["Against 15 barriers of small molecules on Ru, Rh, Ir and NiAl, derived from measurements (three are those of functionals that match molecular beams, one of them RPBE), the mean absolute error was 0.41 eV (46% of the mean size) in rev-vdW-DF2, 0.50 (55%) in r²SCAN+rVV10, 0.35 (39%) in optB88-vdW and 0.16 (18%) in RPBE. On average rev-vdW-DF2 put the 7 from the gas 0.56 eV (77%) too low, the 5 splittings on the surface 0.29 eV (31%) too low and the 3 recombinations 0.28 eV (22%) too high. In rev-vdW-DF2, 29 differences between them of over 0.2 eV (0.87 on average) were 58% off, and 86% had the right sign. So rev-vdW-DF2 missed our pass mark (0.2 eV and 25%, with differences under 50% off and 85% right in sign). RPBE met it. Trends between faces are barely tested. No measured case had a halogen, a precursor or a large ligand, or was on Mo or a silicide.", "A random 162 steps were searched again on PET-MAD alone, about three times as hard and from another seed. In rev-vdW-DF2 its top was over 0.1 eV lower (about 14% of a typical barrier) in 24, and that much higher in 11. Only 10 of the lower ones were converged saddles that lead to the products, and those were at most 0.5 eV lower.", "As a test of the program alone, VASP made r²SCAN+rVV10 single points on the same structures for 1099 steps of smaller fragments without spin. Its barriers differed from our DFT code's by a mean 0.004 eV (0.6% of their mean size), and by at most 0.03."], "outcome": "The top is a saddle that was converged on DFT's forces, with a negative curvature along its mode. DFT relaxations from its two sides gave the structures before and after it. Those could stop at 0.05 eV/Å, so either may be a shelf and no true minimum.", "top_above_the_reactants_eV": {"rev-vdW-DF2": 0.59, "r²SCAN+rVV10": 0.59, "optB88-vdW": 0.65, "RPBE": 0.65, "range": "0.06 eV, 10% of their mean size (0.06 eV without RPBE)"}, "reaction_energy_eV": {"rev-vdW-DF2": -0.68, "r²SCAN+rVV10": -0.68, "optB88-vdW": -0.7, "RPBE": -1.05, "range": "0.37 eV, 48% of their mean size (0.02 eV without RPBE)", "signs": "agree"}, "rates": {"about": "By transition-state theory, at kT/h over the highest in free energy of the top and the two sides, with no tunnelling, diffusion or count of equivalent paths. Where two fragments meet, a constant is per site, and is to be multiplied by both coverages. The adsorbate's atoms vibrate harmonically on a rigid slab, with imaginary modes and those under 50 cm⁻¹ raised to that, which understates the entropy of what is loosely bound.", "°C": [200, 300, 400], "forward": {"rev-vdW-DF2_zero_point_change_to_the_top_eV": -0.09, "rev-vdW-DF2_prefactor_over_the_top_at_300_°C_per_s": "1.8e+13", "log10_rate_constant_per_s": {"rev-vdW-DF2": [7.8, 8.8, 9.5], "r²SCAN+rVV10": [7.8, 8.8, 9.6], "optB88-vdW": [7.2, 8.3, 9.1], "RPBE": [7.1, 8.3, 9.1], "range": [0.7, 0.5, 0.5], "range_without_RPBE": [0.6, 0.5, 0.5]}}, "backward": {"rev-vdW-DF2_zero_point_change_to_the_top_eV": -0.04, "rev-vdW-DF2_prefactor_over_the_top_at_300_°C_per_s": "7.4e+10", "log10_rate_constant_per_s": {"rev-vdW-DF2": [-2.3, 0.0, 1.6], "r²SCAN+rVV10": [-2.2, 0.0, 1.6], "optB88-vdW": [-3.0, -0.6, 1.1], "RPBE": [-6.8, -3.8, -1.6], "range": [4.6, 3.8, 3.2], "range_without_RPBE": [0.8, 0.6, 0.5]}}}, "in_rev-vdW-DF2": {"apart": {"CHC(O)O*": "C to 2 Ir; O to 1 Ir", "CH*": "C to 3 Ir", "CO2*": "no bond to the slab"}, "along_the_path": {"before": {"eV_against_the_top_on_the_structures_mesh": -0.56, "parting_C1–C3_Å": 1.51, "bonded": "C to 2 Ir; O to 1 Ir"}, "top": {"eV_against_the_top_on_the_structures_mesh": 0.0, "parting_C1–C3_Å": 1.86, "bonded": "C to 3 Ir; O to 1 Ir"}, "after": {"eV_against_the_top_on_the_structures_mesh": -1.0, "parting_C1–C3_Å": 2.59, "bonded": "C to 3 Ir; C to 1 Ir; O to 1 Ir"}}, "at_the_top": {"bonds_to_the_slab_Å": {"C1–Ir(s)": [2.01, 2.05, 2.28], "O5–Ir(s)": [2.08]}, "own_bonds_Å": {"C1–H2": 1.11, "C1–C3": 1.86, "C3–O4": 1.2, "C3–O5": 1.28}, "bader_charge_e": -0.68, "bader_charges_e": {"C1": -0.44, "H2": 0.12, "C3": 1.73, "O4": -1.06, "O5": -1.03}, "work_function_eV": {"clean": 5.75, "with_it": 6.08}, "d_band_centre_of_the_bonded_atoms_when_clean_eV": -2.13, "largest_move_of_a_slab_atom_Å": 0.09, "wavenumbers_cm-1": "477i 49 123 162 256 317 430 498 594 658 716 921 1087 1783 2914", "structure_Å": "C1 0.00 0.00 1.41; H2 -0.67 -0.26 2.25; C3 1.53 0.12 2.45; O4 1.46 -0.56 3.44; O5 2.31 1.07 2.10; Ir(s) -1.56 -0.95 0.04; Ir(s) 1.21 -0.99 0.07; Ir(s) -0.22 1.48 0.07; Ir(s) 2.56 1.43 0.06"}}, "run_times": ["a search for a fragment's poses with the learned potential PET-MAD (101 atoms): 269 s on 16 vCPUs (AMD EPYC).", "a search for a step's saddles with the learned potential PET-MAD (101 atoms): 1,002 s on 16 vCPUs (AMD EPYC).", "rev-vdW-DF2 search for a saddle and its ends in our DFT code, with the learned potential PET-MAD choosing the steps, 2 runs (101 atoms): 635 to 970 s each on 16 vCPUs (AMD EPYC).", "rev-vdW-DF2 relaxation of a slab in our DFT code (96 atoms): 58 s on 16 vCPUs (AMD EPYC).", "rev-vdW-DF2 single point on a slab in our DFT code, with a search for lower electronic states, 3 runs (96 to 101 atoms): 30 to 457 s each on 16 vCPUs (AMD EPYC).", "r²SCAN+rVV10 single point on a slab in our DFT code, with a search for lower electronic states, 2 runs (96 to 101 atoms): 201 to 206 s each on 16 vCPUs (AMD EPYC).", "optB88-vdW single point on a slab in our DFT code, with a search for lower electronic states, 2 runs (96 to 101 atoms): 52 to 63 s each on 16 vCPUs (AMD EPYC).", "RPBE single point on a slab in our DFT code, with a search for lower electronic states, 2 runs (96 to 101 atoms): 39 to 61 s each on 16 vCPUs (AMD EPYC).", "searches for saddles and their ends with a learned potential, and not DFT (101 atoms): 23 s on one shared H100.", "rev-vdW-DF2 force constants of an adsorbate by finite differences in our DFT code (101 atoms): 664 s on 16 vCPUs (AMD EPYC)."]}